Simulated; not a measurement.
{"formula": "BaAg2GeTe3Se", "space_group": "P1", "property": "relaxed structure and formation energy", "method": {"name": "r²SCAN+rVV10", "program": "dft", "known_error": "On compounds with a large volume per atom in our tests, it missed measured formation enthalpies by 0.06 eV per atom and volumes by 1.7% on average. Its competing phases and elements may have used one too. Put on one zero, their energies agreed within 0.13 meV per atom in nine of ten, but about one magnetic run in fifty ended in another state."}, "notes": ["A learned potential took the relaxation's first steps, and DFT finished it. No distortion of lower symmetry was looked for, except any that an order of spins or orbitals brings, so the crystal may be unstable against one.", "The values with spin–orbit coupling rest on a further run, with no atom moved. All the others leave it out.", "The hull is built from a list of measured and predicted phases of these elements, in the same method. Most of those were relaxed by a learned potential and then loosely by DFT, which in a few left the potential's cell as it was.", "In our tests the cohesive energies of 22 transition metals missed by 0.4 eV per atom on average, and a compound carries its elements' errors in proportion.", "A label such as Ag1 counts that element's sites, in the structure's order.", "Our list of phases has no other structure of this formula, so none was compared.", "Its two gaps alone don't show whether spin–orbit coupling has inverted the bands.", "r²SCAN+rVV10 puts Cu's and Ag's filled d levels too high, so such a compound's gap is typically 0.6 to 1.1 eV too narrow, and can close."], "caution": "Some of these results are doubtful; see the notes after them.", "values": {"formation_energy_eV_per_atom": -0.645, "energy_above_hull_meV_per_atom": 30, "cohesive_energy_eV_per_atom": 3.5, "band_gap_eV": 0.08, "gap_is_direct": false, "least_direct_gap_eV": 0.12, "density_g_per_cm3": 6.01, "volume_Å3_per_atom": 30.63, "magnetic_order": "none", "formation_energy_with_spin_orbit_eV_per_atom": -0.64, "band_gap_with_spin_orbit_eV": 0.05, "least_direct_gap_with_spin_orbit_eV": 0.13, "dimensions_of_bonding": 3, "is_polar": true, "nearest_neighbours_Å": {"Ge–Se": 2.37, "Ge–Te": 2.59, "Ag–Se": 2.62, "Ag–Te": 2.71, "Ba–Se": 3.46}, "neighbours": {"Ag1": "1 Se at 2.62 Å, 3 Te (1 at 2.73, 1 at 3.05 and 1 at 3.06 Å) and 1 Ag at 2.99 Å [AgSeTe₃, with angles of 87 to 178°]", "Ag2": "3 Te (1 at 2.71, 1 at 2.72 and 1 at 3.48 Å), 1 Se at 2.87 Å and 1 Ag at 2.99 Å [AgTe₃Se, with angles of 83 to 163°; 1 more Te at 3.75 Å]", "Ba": "2 Se at 3.46 and 3.58 Å and 6 Te at 3.50 to 3.60 Å [BaSe₂Te₆ triangular dodecahedron]", "Ge": "1 Se at 2.37 Å and 3 Te at 2.59 Å [GeSeTe₃ tetrahedron, angles 104 to 112°]", "Te1 and Te3": "1 Ge at 2.59 Å, 2 Ag (1 at 2.71 to 2.72 and 1 at 3.05 to 3.06 Å) and 2 Ba at 3.57 to 3.60 Å", "Te2": "1 Ge at 2.59 Å, 2 Ag at 2.73 and 3.48 Å and 2 Ba at 3.50 and 3.55 Å", "Se": "1 Ge at 2.37 Å, 2 Ag at 2.62 and 2.87 Å and 2 Ba at 3.46 and 3.58 Å"}, "shortest_distances_of_other_pairs_Å": {"Ag–Ge": 3.86, "Ag–Ba": 3.97}, "lowest_mixture_of_other_formulas": [{"formula": "Ag8GeTe6", "space_group": "Pna2_1", "share_of_atoms": 0.469, "formation_energy_eV_per_atom": -0.076, "structure_is_by_analogy": true}, {"formula": "Ba2GeTeSe3", "space_group": "P2_1/m", "share_of_atoms": 0.292, "formation_energy_eV_per_atom": -1.528, "structure_is_from": "our own calculations"}, {"formula": "Ba2Ge2Te5", "space_group": "Pna2_1", "share_of_atoms": 0.188, "formation_energy_eV_per_atom": -1.027, "structure_is_from": "the Materials Project"}, {"formula": "Te", "share_of_atoms": 0.031}, {"formula": "GeTe", "space_group": "R-3m", "share_of_atoms": 0.021, "formation_energy_eV_per_atom": -0.069, "structure_is_from": "Alexandria"}], "energy_above_that_mixture_meV_per_atom": 30}, "structure": {"cell": {"a": 6.825, "b": 6.756, "c": 6.933, "alpha": 111.45, "beta": 115.03, "gamma": 101.36}, "sites": [["Ag", "1a", 0, 0, 0], ["Ag", "1a", 0.3755, 0.3842, 0.0703], ["Ba", "1a", 0.1557, 0.6787, 0.5018], ["Ge", "1a", 0.675, 0.1543, 0.5048], ["Te", "1a", 0.0327, 0.5321, 0.8976], ["Te", "1a", 0.3056, 0.2029, 0.4971], ["Te", "1a", 0.6387, 0.13, 0.1082], ["Se", "1a", 0.7021, 0.8171, 0.5259]], "relaxed_in": "r²SCAN+rVV10", "before_relaxation": {"source": "a calculated one from the Open Quantum Materials Database", "space_group": "P1", "cell": {"a": 6.92, "b": 6.921, "c": 7.026, "alpha": 112, "beta": 115.35, "gamma": 100.65}, "sites": [["Ag", "1a", 0, 0, 0], ["Ag", "1a", 0.379, 0.3737, 0.024], ["Ba", "1a", 0.1839, 0.689, 0.5184], ["Ge", "1a", 0.692, 0.1667, 0.5181], ["Te", "1a", 0.048, 0.5445, 0.9102], ["Te", "1a", 0.3145, 0.2023, 0.5], ["Te", "1a", 0.6614, 0.1519, 0.1257], ["Se", "1a", 0.7179, 0.8276, 0.5257]]}}, "notes_on_the_results": {"notes": ["With a gap as narrow as this crystal's, r²SCAN+rVV10 can put the wrong valley lowest, as it does in Ge.", "Through its 3 Te and 1 Se, each Ag shares edges with 4 Ba, and corners with 4 Ag (Ag–Se/Te–Ag 137 to 147°) and 4 Ge. Through its 6 Te and 2 Se, Ba shares edges with 8 Ag and 2 Ge, and corners with 8 Ba and 4 Ge. Through its 3 Te and 1 Se, Ge shares edges with 2 Ba, and corners with 8 Ag and 4 Ba.", "The formation energy is relative to fcc Ag, bcc Ba, diamond Ge, trigonal Te and trigonal Se.", "No moments survive from a start with parallel spins.", "The band gap is indirect, from a point near k = (0.49, 0.35, −0.39) to a point near k = (−0.44, 0.4, 0.45). At their nearest, the two edges' k-points lie 0.15 Å⁻¹ apart. The least direct gap lies at a point near k = (0.57, 0.36, −0.49). Here k is in the reciprocal axes of the conventional cell."]}, "run_times": {"relaxation_and_ground_state": ["The learned potential PET-MAD, first guess at the structure, which DFT may not use (8 atoms): 15 s on 4 vCPUs (AMD EPYC).", "r²SCAN+rVV10 single point, 3 runs (8 atoms): from 17 s (4×4×4 k-mesh, light settings) to 31 s (48 k-points, spin-polarised) on 4 vCPUs (AMD EPYC), summing to 65 s.", "r²SCAN+rVV10 single point, 3 runs (8 atoms): from 10 s (4×4×4 k-mesh, spin-polarised, light settings) to 23 s (6×6×6 k-mesh) on 16 vCPUs (AMD EPYC), summing to 48 s.", "r²SCAN+rVV10 relaxation (8 atoms, 96 k-points, 9 steps): 23 s on 16 vCPUs (AMD EPYC).", "r²SCAN+rVV10 single point with band energies, 5 runs (8 atoms, 5×5×5 k-mesh): from 15 s (bands at 31 k-points) to 27 s (bands at 261 k-points) on 16 vCPUs, summing to 95 s.", "r²SCAN+rVV10+SOC single point with band energies, 2 runs (8 atoms, 4×4×4 k-mesh): 26 s (bands at 16 k-points) and 75 s (with a search for the band edges over many further k-points) on 16 vCPUs (AMD EPYC).", "Together these used 77 vCPU-minutes."]}}